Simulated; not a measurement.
{"formula": "Na4Yb2SiP4", "space_group": "Cc", "property": "plasma frequency and Fermi velocity", "method": {"name": "r²SCAN", "program": "The DFT code and BoltzTraP2 26.3.1", "known_error": "In our tests on 28 metals, its plasma frequencies missed the measured ones by 13% in the median and were mostly too high, most of all in the magnets Fe and FeSn, at 1.7 and 2.6 times the measured."}, "notes": ["BoltzTraP2 interpolated the bands from 918 irreducible k-points. The sums over the Fermi surface are at 300 K, without spin–orbit coupling. The plasma frequency is Drude's, unscreened. All electrons are taken to have one mean free path λ, which isn't calculated. Correlations that make electrons heavier are left out.", "The remaining notes are on the crystal's structure and ground state.", "r²SCAN binds trivalent Yb too weakly, by about 0.6 eV for each Yb atom beyond its usual error, and divalent YbCl₂ by 0.4, in our tests against measurement.", "r²SCAN puts ytterbium's filled 4f states too high, which often closes a gap."], "caution": "Some of these results are doubtful; see the notes after them.", "values": {"plasma_frequency_eV": 0.63, "rms_fermi_velocity_1e5_m_per_s": 1.18, "resistivity_times_mean_free_path_1e-16_ohm_m2": 304, "lowest_plasma_frequency_eV": 0.49, "highest_plasma_frequency_eV": 0.71, "resistivity_times_mean_free_path_along_best_axis_1e-16_ohm_m2": 256, "resistivity_times_mean_free_path_along_worst_axis_1e-16_ohm_m2": 405}, "structure": {"cell": {"a": 9.115, "b": 15.656, "c": 6.853, "beta": 92.83}, "sites": [["Na", "4a", 0, 0.0711, 0], ["Na", "4a", 0.086, 0.2345, 0.7168], ["Na", "4a", 0.0927, 0.4262, 0.5591], ["Na", "4a", 0.3002, 0.3572, 0.0308], ["Yb", "4a", 0.0045, 0.2631, 0.2189], ["Yb", "4a", 0.2912, 0.0234, 0.7111], ["Si", "4a", 0.2984, 0.1657, 0.329], ["P", "4a", 0.0894, 0.0959, 0.4139], ["P", "4a", 0.2908, 0.3017, 0.4328], ["P", "4a", 0.3023, 0.16, 0.9934], ["P", "4a", 0.4979, 0.0941, 0.4584]], "relaxed_in": "r²SCAN", "starting_structure": "a guess, made by putting other elements into another crystal's structure, and relaxing or resizing it with learned potentials"}, "ground_state": {"method": "r²SCAN", "program": "dft", "energy_above_hull_meV_per_atom": 15, "magnetic_order": "none"}, "notes_on_the_results": {"notes": ["The plasma frequency is 0.71 eV normal to the bc plane, 0.67 along b and 0.49 along c, with a root mean square of 0.63. On their own k-mesh, these sums have 0.24 states per eV and atom at the Fermi level.", "The resistivity times λ is 256 × 10⁻¹⁶ Ω m² at 5° from the normal to the bc plane, 287 along b and 405 at 5° from c, with a harmonic mean of 304.", "r²SCAN puts ytterbium's filled 4f states too high, so the real crystal may be a semiconductor, with no Fermi surface.", "The remaining notes are on the crystal's structure and ground state.", "Spin–orbit coupling takes the ground state's density of states at the Fermi level from 0.31 to 4.37 per eV per atom. So large a change may come from a sharp peak, and is then unreliable."]}, "run_times": {"this_property": ["r²SCAN single point with band energies, 8 runs (22 atoms, 90 k-points): from 64 s (bands at 52 k-points) to 3.0 min (bands at 320 k-points) on 16 vCPUs (Intel Xeon), summing to 18 min.", "BoltzTraP2, band interpolation and Boltzmann transport, 4 runs (22 atoms, 30 bands): from 3 s (52 irreducible k-points) to 6 s (918 irreducible k-points) on 4 vCPUs (AMD EPYC), summing to 16 s.", "Together these used 4.8 vCPU-hours."]}}